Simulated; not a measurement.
{"formula": "BaLa2Ni", "space_group": "R-3m", "property": "electric field gradients and quadrupole couplings", "method": {"name": "r²SCAN", "program": "our DFT code", "known_error": "In our tests on 74 crystals, none a known magnet or with a U, 83 quadrupole couplings lay typically 10% from the measured ones, but small ones can be far off, and in four salts with nearly degenerate d orbitals Fe's Mössbauer splittings were mostly 1.6 to 3 times too large."}, "notes": ["The gradients are for atoms at rest. Vzz is the tensor's principal value of largest size. A coupling is the size of eQVzz/h, for the isotope's tabulated quadrupole moment Q (Stone, IAEA, INDC(NDS)-0833, 2021).", "The gradient at Ni is less sure than the known error says. In our repeats of gradients over 0.3 × 10²¹ V/m² that passed our other checks, our DFT code's and VASP's sizes differed by over a quarter at 17 of 48 sites of Ni and 12 of 44 of Ir, against 4% of all others.", "The gradients are those of the magnetic state, whose order, uneven filling of the orbitals or slight distortion can give a site a gradient or an asymmetry that the structure's symmetry forbids. Where it makes a site's atoms differ, the largest is given. An NQR line leaves out the hyperfine field of that order, which would split it."], "caution": "Some of these results are doubtful; see the notes after them.", "structure": {"cell": {"a": 4.206, "c": 30.55}, "sites": [["Ba", "3a", 0, 0, 0], ["La", "6c", 0, 0, 0.2153], ["Ni", "3b", 0, 0, 0.5]], "relaxed_in": "r²SCAN", "starting_structure": "a calculated one from the Alexandria database"}, "values": {"sites": {"Ba": {"Vzz_1e21_V_per_m2": -2.79, "asymmetry": 0.0, "isotope": "137Ba", "quadrupole_coupling_size_MHz": 15.9, "highest_NQR_line_MHz": 7.97}, "La": {"Vzz_1e21_V_per_m2": 3.41, "asymmetry": 0.0, "Vzz_axis": "along c", "isotope": "139La", "quadrupole_coupling_size_MHz": 17.0, "highest_NQR_line_MHz": 3.64}, "Ni": {"Vzz_1e21_V_per_m2": -0.57, "asymmetry": 0.0, "isotope": "61Ni", "quadrupole_coupling_size_MHz": 2.22, "highest_NQR_line_MHz": 1.11}}}, "ground_state": {"method": "r²SCAN", "program": "our DFT code", "energy_above_hull_meV_per_atom": 104, "magnetic_order": "ferromagnetic", "kind_of_order_is_decided_in_this_method": false}, "notes_on_the_results": {"notes": ["At Ba and Ni, a coarser mesh of k-points may change the gradient by up to a quarter, or by 0.04 × 10²¹ V/m² where it is small.", "The remaining notes are on the crystal's structure and ground state.", "The magnetic order is undecided, since a rougher run with opposed spins, which are slight within the atomic spheres, ended near or below parallel spins and wasn't followed up. DFT often gives a metal weak moments that the real one lacks, so this one's may not be real."]}, "run_times": {"this_property": ["Our DFT code, r²SCAN single point with electric field gradients, 2 runs (4 atoms, spin-polarised): 9.2 min (3,267 k-points) and 25 min (7,744 k-points) on 16 vCPUs (Intel Xeon)."]}}